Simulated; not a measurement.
{"formula": "Nb14RuPt", "space_group": "Cmmm", "property": "relaxed structure and formation energy", "method": {"name": "r²SCAN", "program": "dft", "known_error": "On alloys and other crystals with few anions or none in our tests, it missed measured formation enthalpies by 0.05 eV per atom and volumes by 1.5% on average. Its competing phases and elements may have used any of our builds. Put on one zero, their energies agreed within 0.13 meV per atom in nine of ten, but about one magnetic run in fifty ended in another state."}, "notes": ["A learned potential took the relaxation's first steps, and DFT finished it. No distortion of lower symmetry was looked for, except any that an order of spins or orbitals brings, so the crystal may be unstable against one.", "The values with spin–orbit coupling rest on a further run, with no atom moved. All the others leave it out.", "The hull is built from a list of measured and predicted phases of these elements, in the same method. Most of those were relaxed by a learned potential and then loosely by DFT, which in a few left the potential's cell as it was.", "In our tests the cohesive energies of 22 transition metals missed by 0.4 eV per atom on average, and a compound carries its elements' errors in proportion.", "The states at the Fermi level are averaged over about 0.1 eV.", "A label such as Nb1 counts that element's sites, in the structure's order.", "The formation energy is relative to bcc Nb, hcp Ru and fcc Pt.", "Our list of phases has no other structure of this formula, so none was compared."], "values": {"formation_energy_eV_per_atom": -0.166, "energy_above_hull_meV_per_atom": 32, "cohesive_energy_eV_per_atom": 6.54, "band_gap_eV": 0.0, "states_at_fermi_level_per_eV_per_atom": 0.85, "unenhanced_sommerfeld_coefficient_mJ_per_K2_per_mol_of_atoms": 2.01, "density_g_per_cm3": 9.49, "volume_Å3_per_atom": 17.46, "magnetic_order": "none", "formation_energy_with_spin_orbit_eV_per_atom": -0.168, "band_gap_with_spin_orbit_eV": 0.0, "states_at_fermi_level_with_spin_orbit_per_eV_per_atom": 0.85, "dimensions_of_bonding": 3, "is_polar": false, "nearest_neighbours_Å": {"Nb–Ru": 2.74, "Nb–Nb": 2.78, "Nb–Pt": 2.79}, "neighbours": {"Nb1, Nb2 and Nb3": "14 Nb (8 at 2.84 to 2.88 and 6 at 3.28 to 3.31 Å)", "Nb4": "10 Nb (4 at 2.78, 4 at 3.22 and 2 at 3.28 Å), 2 Ru at 2.85 Å and 2 Pt at 2.85 Å", "Nb5": "12 Nb (8 at 2.78 to 2.86 and 4 at 3.28 to 3.31 Å), 1 Pt at 3.22 Å and 1 Ru at 3.24 Å", "Nb6": "1 Ru at 2.74 Å, 1 Pt at 2.79 Å and 12 Nb at 2.84 to 3.36 Å", "Ru": "12 Nb (4 at 2.74, 4 at 2.85 and 4 at 3.24 Å) and 2 Pt at 3.28 Å", "Pt": "12 Nb (4 at 2.79, 4 at 2.85 and 4 at 3.22 Å) and 2 Ru at 3.28 Å"}, "lowest_mixture_of_other_formulas": [{"formula": "Nb8Ru", "space_group": "I4/mmm", "share_of_atoms": 0.562, "formation_energy_eV_per_atom": -0.13, "structure_is_from": "OQMD"}, {"formula": "Nb7Pt", "space_group": "F4_132", "share_of_atoms": 0.312, "formation_energy_eV_per_atom": -0.252, "structure_is_from": "our own calculations"}, {"formula": "Nb13Pt3", "space_group": "Fm-3", "share_of_atoms": 0.125, "formation_energy_eV_per_atom": -0.37, "structure_is_from": "our own calculations"}], "energy_above_that_mixture_meV_per_atom": 32}, "structure": {"cell": {"a": 6.565, "b": 9.311, "c": 9.139}, "sites": [["Nb", "2a", 0, 0, 0], ["Nb", "2b", 0.5, 0, 0], ["Nb", "4e", 0.25, 0.25, 0], ["Nb", "4f", 0.25, 0.25, 0.5], ["Nb", "8n", 0, 0.2484, 0.2551], ["Nb", "8o", 0.2562, 0, 0.2564], ["Ru", "2c", 0.5, 0, 0.5], ["Pt", "2d", 0, 0, 0.5]], "relaxed_in": "r²SCAN", "before_relaxation": {"source": "a calculated one from the Alexandria database", "space_group": "Cmmm", "cell": {"a": 6.6, "b": 9.349, "c": 9.195}, "sites": [["Nb", "2a", 0, 0, 0], ["Nb", "2b", 0.5, 0, 0], ["Nb", "4e", 0.25, 0.25, 0], ["Nb", "4f", 0.25, 0.25, 0.5], ["Nb", "8n", 0, 0.2485, 0.2549], ["Nb", "8o", 0.256, 0, 0.2563], ["Ru", "2c", 0.5, 0, 0.5], ["Pt", "2d", 0, 0, 0.5]]}}, "notes_on_the_results": {"notes": ["No lower state came from starting with parallel or opposed spins."]}, "run_times": {"relaxation_and_ground_state": ["The learned potential PET-MAD, first guess at the structure, which DFT may not use (16 atoms): 14 s on 4 vCPUs (AMD EPYC).", "r²SCAN single point, 4 runs (16 atoms): from 9 s (144 k-points, light settings) to 24 s (32 k-points, spin-polarised) on 4 vCPUs (AMD EPYC), summing to 53 s.", "r²SCAN single point, 18 runs: from 10 s (16 atoms, 144 k-points, spin-polarised, light settings) to 57 s (32 atoms, 64 k-points, spin-polarised, light settings) on 16 vCPUs (AMD EPYC), summing to 6.0 min.", "r²SCAN relaxation (16 atoms, 144 k-points, 6 steps): 15 s on 16 vCPUs (AMD EPYC).", "r²SCAN single point with band energies (16 atoms, 180 k-points, bands at 140 k-points): 21 s on 16 vCPUs (AMD EPYC).", "r²SCAN single point with density of states (16 atoms, 108 k-points, 864-point k-mesh for the density of states): 19 s on 16 vCPUs (AMD EPYC).", "r²SCAN+SOC single point with density of states (16 atoms, 108 k-points, 864-point k-mesh for the density of states): 59 s on 16 vCPUs (AMD EPYC).", "Together these used 2.2 vCPU-hours."]}}